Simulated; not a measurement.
{"material": "amorphous Hf₇₆La₁₄Al₁₀ oxide", "family": "amorphous high-κ oxides", "design": {"base": "Hf", "second": "Al", "second_percent": 10, "third": "La", "third_percent": 14, "fourth": null, "fourth_percent": 0, "nitrogen": 0}, "nominal_atomic_percent": {"Al": 3.47, "Hf": 26.39, "La": 4.86, "O": 65.28}, "method": "One cell of this glass, which learned potentials quenched from the melt and DFT then relaxed. One cell's values scatter about the glass's. Springs kept the hot anions from pairing. So fast a quench leaves more disorder than a real glass has, and the composition may really crystallise or unmix. VASP then calculated the cells in r²SCAN+rVV10 at one k-point, without spin. A cell counts as relaxed if no force is over 0.15 eV/Å. A learned potential proposes how the ions follow a strain or a field, and directions in which it slides are pinned. That can leave one cell's modulus a fifth too high. The moduli are Voigt's averages, an upper bound. Neighbours are counted within 1.32 times the cation's usual distance to its three nearest anions, and their means are over the cations. The mean bond length averages each kind of bond's median. The formation energy is from the elements' crystals and molecules, whose runs had their own cutoff and k-meshes, with no correction. The electrons' responses are plain r²SCAN's. The spectrum is of independent electrons on a finer mesh, with the empty bands raised by HSE06's shift. Tauc's line is fitted where α is 30,000 to 200,000 per cm, and no gap is given where it ends well below the cells' lowest transitions. The index is at 633 nm, from ε∞ in a finite field, with that spectrum's dispersion.", "check_against_measurements": {"summary": "Against measurements on dense films and bulk glasses of oxides and oxynitrides, this method's mean error, and its root-mean-square error in a change, were: density 1% low and 5% (45 cases); Young's modulus 18% low and 21% (29 cases); index 1% high and 3% (34 cases); dielectric constant κ 3% low and 37% (76 cases); Tauc gap 13% low and 23% (31 cases, and 1 with no value). Over amorphous materials of all sorts, they were 1% high and 2% for 50 bond lengths, and 1% high and 13% for 53 coordination numbers. No formation energy or thermal conductivity was compared.", "properties": {"density": {"bar": "met", "least_change_taken_as_resolved": "12%"}, "Young's modulus": {"bar": "missed, with an error in a change of 21% (23% among films), against a bar of 11% and 64% for predicting no change", "least_change_taken_as_resolved": "26%"}, "refractive index": {"bar": "missed, with an error in a change of 4.1% among films, against a bar of 3.5% and 19% for predicting no change", "least_change_taken_as_resolved": "7%"}, "dielectric constant κ": {"bar": "missed, with an error in a change of 37% (45% among films), against a bar of 15% and 90% for predicting no change", "least_change_taken_as_resolved": "57%"}, "Tauc gap": {"bar": "missed, with an error in a change of 23%, against a bar of 9% and 39% for predicting no change", "least_change_taken_as_resolved": "26%"}, "mean bond length": {"bar": "missed, with an error in a change of 2.7% among films, against a bar of 2% and 22% for predicting no change", "least_change_taken_as_resolved": "4%"}, "mean coordination number": {"bar": "missed, with an error in a change of 13% (15% among films), against a bar of 10% and 69% for predicting no change", "least_change_taken_as_resolved": "17%"}}}, "atoms_in_the_cell": {"Al": 3, "Hf": 26, "La": 5, "O": 64}, "density_g_per_cm3": 8.494, "youngs_modulus_gpa": 161.399, "mean_coordination": 6.324, "mean_bond_length_angstrom": 2.152, "formation_energy_ev_per_atom": -3.71, "static_dielectric_constant": 17.645, "refractive_index": 2.05, "tauc_gap_ev": 5.516, "bulk_modulus_gpa": 133.138, "shear_modulus_gpa": 62.174, "electronic_dielectric_constant": 4.086, "hse06_gap_between_levels_at_gamma_ev": 5.177, "failures": [], "structure_from_the_learned_potential": {"cubic_cell_side_angstrom": 10.815, "positions_angstrom": {"Al": [[9.806, 6.125, 3.499], [4.805, 7.545, 5.641], [8.423, 3.943, 2.818]], "Hf": [[6.998, 2.745, 0.141], [7.079, 8.49, 3.032], [10.707, 0.655, 7.67], [2.619, 10.203, 8.674], [1.635, 4.029, 7.418], [9.134, 3.556, 8.203], [10.659, 5.302, 0.248], [8.289, 10.728, 1.18], [5.979, 5.064, 8.657], [7.359, 6.056, 5.577], [8.573, 0.784, 4.621], [6.558, 3.055, 6.034], [1.69, 6.646, 4.837], [10.271, 3.407, 5.288], [10.805, 9.283, 2.785], [7.67, 10.68, 8.347], [2.575, 8.022, 0.503], [9.287, 8.647, 5.987], [4.974, 7.937, 8.519], [4.721, 1.884, 8.519], [5.261, 10.484, 0.046], [7.914, 7.775, 0.043], [1.976, 3.829, 3.108], [5.442, 10.7, 5.842], [3.466, 9.37, 3.222], [1.806, 0.874, 5.003]], "La": [[0.854, 7.265, 8.23], [3.072, 4.392, 10.502], [4.818, 1.73, 2.873], [0.258, 1.743, 0.368], [5.14, 5.592, 2.677]], "O": [[7.692, 10.308, 6.094], [6.076, 4.402, 4.673], [4.081, 8.861, 10.23], [5.358, 8.877, 6.618], [5.436, 6.403, 6.926], [10.268, 0.122, 1.742], [0.323, 7.302, 3.293], [2.981, 5.411, 3.848], [8.68, 4.893, 4.374], [7.611, 4.074, 9.528], [5.462, 9.497, 3.961], [6.378, 1.149, 9.669], [5.999, 7.072, 4.392], [3.805, 0.439, 4.699], [1.479, 8.815, 9.791], [1.755, 9.22, 1.768], [3.711, 0.701, 9.926], [9.585, 9.761, 7.689], [1.576, 10.709, 6.88], [3.092, 8.359, 7.846], [6.309, 1.258, 7.214], [3.915, 7.715, 2.087], [1.651, 6.281, 0.534], [0.231, 7.705, 6.007], [4.278, 6.055, 9.378], [3.761, 3.725, 2.002], [8.546, 2.566, 6.135], [6.611, 9.288, 1.087], [8.906, 1.474, 8.53], [2.902, 2.997, 8.543], [8.13, 7.334, 6.844], [1.067, 3.814, 1.293], [8.732, 1.806, 0.526], [4.095, 10.632, 1.772], [6.925, 3.751, 1.924], [9.46, 5.181, 1.964], [2.091, 5.8, 6.584], [9.759, 9.878, 4.438], [8.997, 8.663, 1.798], [6.076, 9.59, 9.006], [1.208, 5.121, 9.096], [1.593, 3.097, 5.429], [7.503, 4.644, 7.119], [9.211, 2.52, 3.52], [6.332, 1.094, 1.268], [8.411, 9.777, 10.147], [1.577, 9.976, 4.045], [10.551, 1.24, 5.44], [7.743, 10.549, 3.126], [8.556, 7.397, 4.234], [5.162, 3.575, 7.396], [3.277, 7.905, 4.84], [6.455, 1.497, 4.66], [2.08, 1.847, 3.195], [9.615, 6.815, 10.29], [10.091, 3.719, 10.021], [0.163, 2.639, 7.645], [6.975, 6.901, 1.734], [0.365, 4.918, 4.072], [5.22, 3.518, 10.055], [6.71, 6.907, 9.47], [4.029, 0.358, 7.371], [10.244, 4.737, 6.836], [0.95, 0.528, 9.325]]}}, "structure_relaxed_by_dft": {"cubic_cell_side_angstrom": 10.798, "positions_angstrom": {"Al": [[9.781, 6.107, 3.491], [4.786, 7.528, 5.645], [8.408, 3.927, 2.815]], "Hf": [[7.002, 2.738, 0.139], [7.058, 8.476, 3.02], [10.684, 0.668, 7.638], [2.611, 10.224, 8.644], [1.646, 4.023, 7.403], [9.118, 3.561, 8.19], [10.65, 5.271, 0.234], [8.281, 10.708, 1.178], [5.972, 5.053, 8.647], [7.339, 6.047, 5.578], [8.563, 0.78, 4.615], [6.545, 3.046, 6.023], [1.674, 6.653, 4.837], [10.252, 3.403, 5.296], [10.784, 9.26, 2.783], [7.67, 10.666, 8.336], [2.584, 8.019, 0.501], [9.256, 8.632, 5.98], [4.979, 7.931, 8.511], [4.732, 1.889, 8.511], [5.263, 10.459, 0.044], [7.909, 7.753, 0.047], [1.969, 3.82, 3.129], [5.433, 10.678, 5.83], [3.454, 9.355, 3.226], [1.791, 0.87, 4.972]], "La": [[0.857, 7.257, 8.241], [3.072, 4.387, 10.488], [4.826, 1.721, 2.864], [0.296, 1.726, 0.413], [5.125, 5.576, 2.697]], "O": [[7.684, 10.294, 6.092], [6.054, 4.401, 4.666], [4.107, 8.828, 10.227], [5.36, 8.858, 6.607], [5.419, 6.381, 6.917], [10.246, 0.12, 1.764], [0.312, 7.283, 3.29], [2.971, 5.41, 3.858], [8.658, 4.873, 4.373], [7.612, 4.089, 9.527], [5.45, 9.497, 3.96], [6.388, 1.148, 9.65], [5.985, 7.076, 4.393], [3.788, 0.446, 4.688], [1.491, 8.843, 9.783], [1.75, 9.208, 1.769], [3.714, 0.697, 9.908], [9.582, 9.745, 7.677], [1.579, 10.709, 6.859], [3.094, 8.359, 7.844], [6.307, 1.264, 7.203], [3.916, 7.701, 2.091], [1.64, 6.294, 0.483], [0.223, 7.701, 6.015], [4.274, 6.039, 9.377], [3.743, 3.716, 2.008], [8.524, 2.556, 6.113], [6.608, 9.264, 1.079], [8.899, 1.484, 8.495], [2.901, 2.99, 8.536], [8.095, 7.324, 6.855], [1.063, 3.832, 1.308], [8.732, 1.798, 0.517], [4.088, 10.606, 1.762], [6.902, 3.727, 1.932], [9.44, 5.162, 1.957], [2.077, 5.798, 6.579], [9.741, 9.855, 4.433], [8.98, 8.64, 1.794], [6.072, 9.59, 8.983], [1.182, 5.084, 9.079], [1.612, 3.093, 5.39], [7.481, 4.623, 7.109], [9.201, 2.505, 3.516], [6.33, 1.082, 1.253], [8.401, 9.756, 10.132], [1.564, 9.942, 4.046], [10.533, 1.224, 5.429], [7.722, 10.524, 3.12], [8.539, 7.375, 4.236], [5.147, 3.575, 7.38], [3.266, 7.906, 4.845], [6.441, 1.485, 4.649], [2.048, 1.826, 3.152], [9.596, 6.783, 10.268], [10.097, 3.675, 9.997], [0.149, 2.657, 7.536], [6.965, 6.88, 1.726], [0.354, 4.919, 4.082], [5.224, 3.5, 10.034], [6.694, 6.898, 9.457], [4.031, 0.371, 7.348], [10.199, 4.757, 6.826], [0.951, 0.577, 9.295]]}}, "run_times": ["melt and quench on the learned potential PET-MAD-S 1.6 (with VASP's single points, to correct its pressure), 6 runs (98 atoms): 3,869 to 9,129 s each on 4 vCPUs (AMD EPYC, Intel Xeon).", "r²SCAN+rVV10 relaxation in VASP, 6 runs (98 atoms): 571 to 8,582 s each on 16 vCPUs (AMD EPYC).", "r²SCAN response to a field in VASP, 4 runs (98 atoms): 1,157 to 2,468 s each on 16 vCPUs (AMD EPYC, Intel Xeon).", "r²SCAN+rVV10 force constants in VASP, 4 runs (98 atoms): 894 to 2,501 s each on 16 vCPUs (AMD EPYC).", "r²SCAN+rVV10 elastic constants in VASP, 6 runs (98 atoms): 1,133 to 1,639 s each on 16 vCPUs (AMD EPYC).", "HSE06 levels in VASP, 4 runs (98 atoms): 209 to 453 s each on 16 vCPUs (AMD EPYC, Intel Xeon).", "r²SCAN optical spectrum in VASP, 4 runs (98 atoms): 553 to 1,128 s each on 16 vCPUs (AMD EPYC, Intel Xeon)."]}